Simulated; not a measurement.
{"formula": "Hf4AlC2Sb", "space_group": "P-6m2", "property": "plasma frequency and Fermi velocity", "method": {"name": "r²SCAN", "program": "The DFT code and BoltzTraP2 26.3.1", "known_error": "In our tests on 28 metals, its plasma frequencies missed the measured ones by 13% in the median and were mostly too high, most of all in the magnets Fe and FeSn, at 1.7 and 2.6 times the measured."}, "notes": ["BoltzTraP2 interpolated the bands from 1960 irreducible k-points. The sums over the Fermi surface are at 300 K, without spin–orbit coupling. The plasma frequency is Drude's, unscreened. All electrons are taken to have one mean free path λ, which isn't calculated. Correlations that make electrons heavier are left out."], "values": {"plasma_frequency_eV": 4.21, "rms_fermi_velocity_1e5_m_per_s": 6.34, "resistivity_times_mean_free_path_1e-16_ohm_m2": 18.0, "lowest_plasma_frequency_eV": 1.85, "highest_plasma_frequency_eV": 4.99, "resistivity_times_mean_free_path_along_best_axis_1e-16_ohm_m2": 13.0, "resistivity_times_mean_free_path_along_worst_axis_1e-16_ohm_m2": 75.5}, "structure": {"cell": {"a": 3.328, "c": 14.108}, "sites": [["Hf", "2g", 0, 0, 0.3373], ["Hf", "2h", "1/3", "2/3", 0.1633], ["Al", "1a", 0, 0, 0], ["C", "2i", "2/3", "1/3", 0.2514], ["Sb", "1d", "1/3", "2/3", 0.5]], "relaxed_in": "r²SCAN", "starting_structure": "a calculated one from the Open Quantum Materials Database"}, "ground_state": {"method": "r²SCAN", "program": "dft", "energy_above_hull_meV_per_atom": 44, "magnetic_order": "none"}, "notes_on_the_results": {"notes": ["The plasma frequency is 4.99 eV in the ab plane and 1.85 along c, with a root mean square of 4.21. On their own k-mesh, these sums have 0.29 states per eV and atom at the Fermi level.", "The resistivity times λ is 13.0 × 10⁻¹⁶ Ω m² in the ab plane and 75.5 along c, with a harmonic mean of 18.0."]}, "run_times": {"this_property": ["r²SCAN single point with band energies, 2 runs (8 atoms, 432 k-points): 29 s (bands at 72 k-points) and 37 s (bands at 132 k-points) on 4 vCPUs (AMD EPYC).", "r²SCAN single point with band energies, 7 runs (8 atoms, 432 k-points): from 15 s (bands at 320 k-points) to 43 s (bands at 1,960 k-points) on 16 vCPUs (AMD EPYC), summing to 2.6 min.", "BoltzTraP2, band interpolation and Boltzmann transport, 5 runs (8 atoms): from 8 s (6 bands, 72 irreducible k-points) to 56 s (7 bands, 1,960 irreducible k-points) on 4 vCPUs (Intel Xeon), summing to 1.7 min.", "Together these used 53 vCPU-minutes."]}}